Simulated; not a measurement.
{"fragment": "O", "formula": "O", "covered_by": "O*, 6 in the cell, or 5.8 a nm²", "face": "Ir(111)", "about": "Part of a network of reactions for the thermal atomic layer deposition of Ir on itself. The slab was cut from the crystal at rev-vdW-DF2's lattice (a = 3.859 Å), and is 11.1 Å thick, with its lowest 67% of atoms held. In rev-vdW-DF2's tests of this slab with Cl, CO and an adatom, a finer k-mesh than the energies' moved an energy of adsorption by up to 0.02 eV (1.0%), a wider cell (where the site was the same) by 0.05 eV (2.3%), and more held layers by 0.06 eV (2.9%), where the percentages are of those energies' mean size.", "method": "Plane-wave PAW DFT in our DFT code. rev-vdW-DF2 made the structures and vibrations, from starts that learned potentials proposed, and r²SCAN+rVV10, optB88-vdW and RPBE are single points on those structures. optB88-vdW is close kin to rev-vdW-DF2, so their agreement shows little. RPBE has no dispersion, so it binds large fragments too weakly, to the slab and to each other. A star marks what is adsorbed. Energies are electronic, with no zero-point energy unless they say so. PET-MAD ran with D3 dispersion. The slab is Ir96, with its lowest 64 atoms held, in a cell of 1.03 nm² by 25 Å, with a dipole correction. Its k-mesh is 2×2 shifted for structures and 3×3 shifted for energies, which are extrapolated from a Gaussian smearing of 0.2 eV. Each energy had a search for lower electronic states. rev-vdW-DF2's also tested for a magnet, and the other methods have spin only where it found one. In a bond or a structure the slab's atoms are marked (s) and the layer's (l), and z is from the slab's highest atom under the layer alone. Atoms count as bonded within 1.22 times the sum of their covalent radii plus 0.1 Å, and hollows of different stacking aren't told apart. Wavenumbers are with the slab held still, so by the reduced mass the stretch of a bond to one of its atoms is too low, by up to about half where that atom is much the lighter. The layer is held still too, so the stretch of a heavy atom's bond to one of its light atoms can be several times too low. The layer's copies are spectators, and whatever the equation names is added to them. Every structure has that same count, which stay whole on the slab but are arranged anew, and its energy is taken against the layer alone, as its own search arranged it, which needn't be the lowest way. What is added can squeeze the spectators into the rest of a small cell, which can cost more than on a wide face at this coverage. Only a metal atom that is added, bare or in a complex, may bond to spectators, and not if one of its ligands is their like. Any other bond to one counts as another species, and so as another step. Whether such a layer would form, or last at a process's temperature, isn't tested here.", "the_layer_alone_in_rev-vdW-DF2": {"copies_by_their_bonds": {"O to 3 Ir": 6}}, "known_errors": ["Against 9 binding energies of H, O and small molecules on Ru, Rh and Ir, derived from measurements, the mean absolute error was 0.33 eV (29% of the mean size) in rev-vdW-DF2, 0.49 (43%) in r²SCAN+rVV10, 0.33 (29%) in optB88-vdW and 0.29 (25%) in RPBE. In rev-vdW-DF2, all of them were too strong. RPBE's error is mostly that of NH₃ and two alkanes, which it binds too weakly or not at all. In rev-vdW-DF2, 7 differences between them of over 0.2 eV (0.61 on average) were 25% off, and 100% had the right sign. So rev-vdW-DF2 missed our pass mark (0.2 eV and 25%, with differences under 50% off and 85% right in sign). Trends between faces are barely tested. No measured case had a halogen, a precursor or a large ligand, or was on Mo or a compound.", "That check is of clean faces. Among spectators only two values were checked, water's binding among O on Ru and CO's barrier to burning among O on Rh (with 0.44 of a layer, against the measured 0.5), and the mean absolute error was 0.18 eV (20% of the mean size) in rev-vdW-DF2, 0.33 (37%) in r²SCAN+rVV10, 0.18 (21%) in optB88-vdW and 0.27 (30%) in RPBE. These are too few for a pass.", "A lower arrangement may exist. A fragment that is no step's reactant has seldom had such a start.", "Of 161 random states and tops on covered faces, a search twice as long from another seed found one lower by over 0.1 eV for 29 (18%), by 1.12 eV at most, and only a higher one for 25. It found one for 1 of the 2 that had none.", "In 14 random cases with no spin in the narrower cells, VASP's r²SCAN+rVV10 gave the saddles' heights over their two ends within 0.008 eV of this program's on average (1.0% of their mean size), and 0.04 eV at worst."], "search": "The learned potential PET-MAD relaxed 56 starts, and then 32 changes to the lowest. Another learned potential relaxed the lowest again. DFT relaxed 4 of the proposed structures.", "reaction": "H2O(g) → O* + H2(g)", "its_energy_eV": {"covered": {"rev-vdW-DF2": 0.85, "r²SCAN+rVV10": 0.8, "optB88-vdW": 0.82, "RPBE": 1.32, "range": "0.52 eV, 55% of their mean size (0.05 eV without RPBE)", "signs": "agree"}, "clean": {"rev-vdW-DF2": 0.44, "r²SCAN+rVV10": 0.42, "optB88-vdW": 0.4, "RPBE": 0.85}}, "rise_from_the_clean_face_eV": {"rev-vdW-DF2": 0.41, "r²SCAN+rVV10": 0.38, "optB88-vdW": 0.42, "RPBE": 0.47, "range": "0.09 eV, 21% of their mean size (0.04 eV without RPBE)", "signs": "agree"}, "in_rev-vdW-DF2": {"bonded": "O to 3 Ir", "bonded_on_the_clean_face": "O to 3 Ir", "bonds_to_the_slab_Å": {"O1–Ir(s)": [2.01, 2.05, 2.06]}, "bader_charge_e": -0.76, "work_function_eV": {"the_layer_alone": 6.13, "with_it": 6.17}, "wavenumbers_cm-1": "378 427 485", "to_the_nearest_spectators_Å": ["O1–O(l) 2.72", "O1–O(l) 2.72", "O1–O(l) 4.75"], "structure_Å": "O1 0.00 0.00 1.17; Ir(s) -0.13 -1.67 -0.02; Ir(s) -1.50 0.72 -0.02; Ir(s) 1.37 0.79 -0.07; O(l) -1.39 2.34 1.23; O(l) 1.34 -2.37 1.23; O(l) -4.11 -2.37 1.22"}, "run_times": ["a search for a fragment's layers with the learned potential PET-MAD (114 atoms): 1,346 s on 16 vCPUs (AMD EPYC).", "anneals by molecular dynamics, and relaxations with a learned potential, and not DFT (102 atoms): 136 s on one shared H100.", "relaxations with a learned potential, and not DFT, 2 runs (102 to 103 atoms): 1 to 2 s each on one shared H100.", "rev-vdW-DF2 relaxation of a slab in our DFT code, 8 runs (102 to 103 atoms): 68 to 103 s each on 16 vCPUs (AMD EPYC).", "rev-vdW-DF2 single point on a slab in our DFT code, with a search for lower electronic states, 4 runs (102 to 103 atoms): 37 to 605 s each on 16 vCPUs (AMD EPYC, Intel Xeon).", "a search for a fragment's poses with the learned potential PET-MAD (97 atoms): 48 s on 16 vCPUs (AMD EPYC).", "a search for a fragment's poses among spectators with the learned potential PET-MAD (103 atoms): 102 s on 16 vCPUs (AMD EPYC).", "r²SCAN+rVV10 single point on a slab in our DFT code, with a search for lower electronic states, 2 runs (102 to 103 atoms): 201 to 274 s each on 16 vCPUs (AMD EPYC).", "optB88-vdW single point on a slab in our DFT code, with a search for lower electronic states, 2 runs (102 to 103 atoms): 58 to 63 s each on 16 vCPUs (AMD EPYC).", "RPBE single point on a slab in our DFT code, with a search for lower electronic states, 2 runs (102 to 103 atoms): 52 to 57 s each on 16 vCPUs (AMD EPYC).", "rev-vdW-DF2 force constants of an adsorbate by finite differences in our DFT code (103 atoms): 135 s on 16 vCPUs (AMD EPYC)."]}